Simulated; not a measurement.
{"material": "ZnO with Be on 25% of the cation sites, as a (0001) film at +1% biaxial strain", "wanted": "its permittivity, stiffness and piezoelectric constants", "series": ["ZnO with n Be on cation sites, in a cell of 48 formula units, as a film at +1% strain: the number n changes", "ZnO with 12 Be on cation sites, in a cell of 48 formula units, as a film: the strain changes", "ZnO with 12 X on cation sites, in a cell of 48 formula units, as a film at +1% strain: the element X changes"], "method": "Plane-wave PAW DFT in our DFT code, at 0 K, in a neutral periodic cell of 48 formula units, Zn36Be12O48, with a smooth cutoff centred at 570 eV (510 in HSE06). Structures were searched with the learned potential PET-MAD, and relaxed on the forces of r²SCAN+rVV10. The cations are in one fixed quasi-random arrangement. The film is a bulk cell with no surfaces, whose plane is held at this strain from the same composition's stress-free wurtzite phase (positive is tensile). Its height is free. Values in r²SCAN, PBEsol and LDA are each relaxed again in that functional, on its own lattice. Gaps are between the last filled and the first empty level on four k-points that include Γ, after a search for lower electronic states, and HSE06's are on the r²SCAN+rVV10 structures. Optical permittivities and Born charges are by perturbation theory, on k-points that our DFT code refines. The ions' harmonic response, the stiffness and the Berry phases are by finite differences on a shifted 2×2×2 k-mesh.", "definitions": "Permittivities are relative and at fixed strain, stiffnesses are at fixed field, and piezoelectric constants are the proper ones. All are those of one domain, with no part from moving walls, hopping defects or a change of phase. Axis 3 is c, from a cation to the anion that it bonds along c, and the tensors are averaged about it. d33f = e33/C33 and e31f = e31 − e33·C13/C33 are a clamped film's, kt² = e33²/(e33² + ε₀·ε33·C33), and the sound speed is the longitudinal one at open circuit. Stiffnesses are the slopes of the stress in the strained state, and C13 is that of σ3. The effective polar frequency is that at which one vibration with all the Born charges' strength would give the ions' part of the permittivity. The shifts are means along axis 3, for a field or a strain along it, and linearity is tested only there. Coordinations are Hoppe's effective ones.", "known_errors": ["Mean errors of r²SCAN+rVV10 against measurements at room temperature, with marks that were set beforehand: undoped wurtzites' stiffness, 5% on 15 values (mark 10%); undoped wurtzites' piezoelectric constants, 17% on 6 values (mark 20%); undoped wurtzites' static permittivity, 8% on 5 values (mark 15%); d33 in wurtzite alloys other than AlScN, 57% on 4 values (mark 30%), which misses; their gain in d33, 37% on 6 changes with doping (mark 50%); wurtzites' optical permittivity, 12% on 11 values (mark 10%) and 37% on 5 changes with doping (mark 50%), which misses.", "For ZnO and its alloys alone, the sizes were off by these amounts: static permittivity +12 to +18% (2 values); constants e +9 to +43% (3 values); constants d +71 to +122% (2 values); stiffness −19 to +14% (5 values); optical permittivity +13 to +20% (7 values).", "Most alloys' measured values are films' or resonators', and laboratories differ by up to about half, so that error may not all be the method's. Strained films, GaN's piezoelectric constants and hosts other than AlN, GaN and ZnO weren't checked against measurements.", "Against denser k-meshes, in three alloys, the semilocal permittivities, stiffnesses and e33 moved by 0.2% at most, and the shears' e by under 2%.", "In 8 polar cells VASP, along our DFT code's patterns of shifts, differed on average by 12.6% in the ions' part of ε33, 1.2% in e33 and 0.3% in C33.", "In 12 nitride alloys, the standard deviation between two or three quasi-random arrangements was 0 to 8% in e33, 1 to 12% in d33f and 0 to 5% in ε33."], "phases": {"wurtzite": {"static_permittivity_33": {"r²SCAN+rVV10": 9.84, "r²SCAN": 10.04, "PBEsol": 10.58, "LDA": 9.87}, "static_permittivity_11": {"r²SCAN+rVV10": 8.83, "r²SCAN": 9.0, "PBEsol": 9.56, "LDA": 8.96}, "optical_permittivity_33": {"r²SCAN+rVV10": 3.94, "r²SCAN": 3.92, "PBEsol": 4.41, "LDA": 4.3}, "optical_permittivity_11": {"r²SCAN+rVV10": 3.89, "r²SCAN": 3.86, "PBEsol": 4.33, "LDA": 4.22}, "e33_C_per_m2": {"r²SCAN+rVV10": 1.33, "r²SCAN": 1.25, "PBEsol": 1.25, "LDA": 1.33}, "e31_C_per_m2": {"r²SCAN+rVV10": -0.51, "r²SCAN": -0.47, "PBEsol": -0.48, "LDA": -0.53}, "e15_C_per_m2": {"r²SCAN+rVV10": -0.39, "r²SCAN": -0.35, "PBEsol": -0.37, "LDA": -0.41}, "d33f_pm_per_V": {"r²SCAN+rVV10": 5.65, "r²SCAN": 5.34, "PBEsol": 5.44, "LDA": 5.28}, "e31f_C_per_m2": {"r²SCAN+rVV10": -1.15, "r²SCAN": -1.05, "PBEsol": -1.06, "LDA": -1.15}, "thickness_coupling_kt2_percent": {"r²SCAN+rVV10": 8.0, "r²SCAN": 7.0, "PBEsol": 6.7, "LDA": 7.4}, "C33_GPa": {"r²SCAN+rVV10": 236, "r²SCAN": 234, "PBEsol": 229, "LDA": 251}, "C11_GPa": {"r²SCAN+rVV10": 238, "r²SCAN": 235, "PBEsol": 227, "LDA": 247}, "C12_GPa": {"r²SCAN+rVV10": 126, "r²SCAN": 121, "PBEsol": 118, "LDA": 131}, "C13_GPa": {"r²SCAN+rVV10": 113, "r²SCAN": 109, "PBEsol": 106, "LDA": 118}, "C44_GPa": {"r²SCAN+rVV10": 54, "r²SCAN": 54, "PBEsol": 51, "LDA": 54}, "sound_speed_along_c_km_per_s": {"r²SCAN+rVV10": 6.9, "r²SCAN": 6.86, "PBEsol": 6.78, "LDA": 6.99}, "gap_eV": {"r²SCAN+rVV10": 2.09, "r²SCAN": 2.12, "PBEsol": 1.56, "LDA": 1.69, "HSE06": 3.41}, "lattice_constants_A": {"r²SCAN+rVV10": [3.12, 4.929], "r²SCAN": [3.128, 4.944], "PBEsol": [3.123, 4.947], "LDA": [3.085, 4.892]}, "what_explains_them_in_r²SCAN+rVV10": {"c_over_a": 1.58, "mean_u": 0.3845, "least_and_most_buckling_of_a_column_A": [0.48, 0.81], "volume_per_cation_site_A3": 20.77, "density_g_per_cm3": 5.379, "by_element": {"Zn": {"coordination": 4.0, "bond_A": 1.965, "bader_charge_e": 1.29, "born_charge_11_33_e": [2.05, 2.11], "shift_against_O_pm_per_MV_per_cm": 0.35, "shift_against_O_pm_per_percent_of_strain": 1.51}, "Be": {"coordination": 3.9, "bond_A": 1.693, "bader_charge_e": 1.76, "born_charge_11_33_e": [1.95, 1.95], "shift_against_O_pm_per_MV_per_cm": 0.26, "shift_against_O_pm_per_percent_of_strain": 0.24}, "O": {"coordination": 3.4, "bond_A": 1.851, "bader_charge_e": -1.41, "born_charge_11_33_e": [-2.02, -2.07]}}, "mean_stress_in_the_plane_GPa": 2.6, "effective_polar_frequency_11_33_per_cm": [444, 413], "ions'_part_of_the_permittivity_33": {"linear": 5.9, "between fields of ±1 MV/cm": 5.9}, "with_the_ions_clamped": {"e33_C_per_m2": -0.61, "C33_GPa": 337}, "ions'_part_of_e33_C_per_m2": {"linear": 1.95, "between strains of ±0.5%": 1.94}}}}, "changes": {"from": "ZnO with Be on 25% of the cation sites, as a (0001) film at 0% biaxial strain", "the wurtzite phase's static permittivity along c": {"r²SCAN+rVV10": 0.14, "r²SCAN": 0.04, "PBEsol": 0.17, "LDA": 0.19, "methods_agree_on_the_sign": "too close to tell"}, "the wurtzite phase's e33, in C/m²": {"r²SCAN+rVV10": 0.2, "r²SCAN": 0.24, "PBEsol": 0.19, "LDA": 0.17, "methods_agree_on_the_sign": "yes"}, "the wurtzite phase's d33 with its plane clamped, in pm/V": {"r²SCAN+rVV10": 1.18, "r²SCAN": 1.27, "PBEsol": 1.11, "LDA": 0.97, "methods_agree_on_the_sign": "yes"}, "the wurtzite phase's thickness coupling kt², in %": {"r²SCAN+rVV10": 2.5, "r²SCAN": 2.6, "PBEsol": 2.0, "LDA": 1.9, "methods_agree_on_the_sign": "yes"}, "the wurtzite phase's C33, in GPa": {"r²SCAN+rVV10": -16, "r²SCAN": -14, "PBEsol": -16, "LDA": -17, "methods_agree_on_the_sign": "yes"}}, "r²SCAN+rVV10_structure_of_the_wurtzite_phase": {"cell_A": [[9.359, 0.0, 0.0], [0.0, 10.806, 0.0], [0.0, 0.0, 9.859]], "fractional_positions": {"Zn": "0.0078 0.9872 0.9976; 0.1815 0.2442 0.9923; 0.9956 0.1730 0.2461; 0.1705 0.4255 0.2566; 0.0094 0.9964 0.5003; 0.1797 0.2483 0.5067; 0.0053 0.1630 0.7500; 0.1814 0.4197 0.7406; 0.0016 0.5056 0.0064; 0.0049 0.6731 0.2370; 0.1814 0.9113 0.2476; 0.0040 0.5054 0.4926; 0.1849 0.7486 0.4982; 0.0115 0.6708 0.7605; 0.1891 0.9130 0.7539; 0.3387 0.1635 0.2443; 0.4984 0.4233 0.2472; 0.4857 0.2530 0.5096; 0.3396 0.5041 0.9897; 0.4904 0.7544 0.0074; 0.4966 0.9079 0.2474; 0.4883 0.7468 0.4955; 0.4902 0.9178 0.7552; 0.8262 0.2484 0.0028; 0.6577 0.1771 0.2348; 0.6546 0.0054 0.4964; 0.8296 0.2543 0.4939; 0.6507 0.1719 0.7590; 0.8271 0.4178 0.7477; 0.6547 0.4904 0.0093; 0.8244 0.7528 0.0030; 0.8232 0.9150 0.2448; 0.6554 0.4976 0.4953; 0.8296 0.7494 0.4987; 0.6504 0.6543 0.7482; 0.8250 0.9157 0.7573", "Be": "0.1862 0.7521 0.0028; 0.3470 0.9999 0.9994; 0.4938 0.2408 0.9903; 0.3357 0.0047 0.5044; 0.3381 0.1664 0.7552; 0.4905 0.4114 0.7520; 0.3418 0.6578 0.2498; 0.3377 0.5035 0.5015; 0.3354 0.6649 0.7512; 0.6529 0.0060 0.0067; 0.8312 0.4267 0.2562; 0.6647 0.6597 0.2570", "O": "0.0032 0.9950 0.1976; 0.1701 0.2560 0.1919; 0.0048 0.1702 0.4464; 0.1911 0.4259 0.4600; 0.0067 0.9868 0.7014; 0.1905 0.2387 0.7079; 0.9996 0.1619 0.9494; 0.1665 0.4175 0.9396; 0.9819 0.4939 0.2055; 0.1992 0.7389 0.1772; 0.0072 0.6782 0.4360; 0.1945 0.9251 0.4494; 0.0005 0.5009 0.6917; 0.1932 0.7374 0.6952; 0.0234 0.6901 0.9625; 0.1979 0.9067 0.9551; 0.3392 0.0007 0.1631; 0.4901 0.2612 0.1567; 0.3357 0.1441 0.4399; 0.4728 0.4230 0.4445; 0.3381 0.0245 0.6772; 0.4734 0.2609 0.7062; 0.3521 0.1500 0.9293; 0.4954 0.3930 0.9233; 0.3341 0.5199 0.1869; 0.5008 0.7259 0.2080; 0.3340 0.6420 0.4214; 0.4754 0.9235 0.4472; 0.3539 0.5127 0.6867; 0.4763 0.7434 0.6970; 0.3199 0.6757 0.9231; 0.5009 0.9325 0.9556; 0.6581 0.0041 0.1740; 0.8286 0.2787 0.2018; 0.6546 0.1756 0.4334; 0.8316 0.4239 0.4247; 0.6594 0.0028 0.6925; 0.8294 0.2444 0.6932; 0.6443 0.1584 0.9587; 0.8318 0.4204 0.9433; 0.6820 0.5091 0.2091; 0.8071 0.7380 0.2017; 0.6612 0.6674 0.4254; 0.8295 0.9223 0.4433; 0.6381 0.4790 0.6947; 0.8279 0.7410 0.6991; 0.6566 0.6616 0.9445; 0.8051 0.9310 0.9563"}}, "run_times": ["one phase's search with PET-MAD, and its r²SCAN+rVV10 relaxations in our DFT code, 2 runs (96 atoms): 110 to 216 s each on 8 vCPUs (AMD EPYC, Intel Xeon).", "one phase's r²SCAN+rVV10 relaxations in our DFT code as a clamped film, with starts and steps from PET-MAD (96 atoms): 65 s on 8 vCPUs (AMD EPYC).", "r²SCAN+rVV10 relaxations and responses to fields and strains, for 1 phase, in our DFT code (96 atoms): 1,990 s on 16 vCPUs (AMD EPYC).", "the phases relaxed again in r²SCAN, in our DFT code, with steps from PET-MAD (96 atoms): 74 s on 8 vCPUs (Intel Xeon).", "r²SCAN relaxations and responses to fields and strains, for 1 phase, in our DFT code (96 atoms): 1,501 s on 16 vCPUs (AMD EPYC).", "the phases relaxed again in PBEsol, in our DFT code, with steps from PET-MAD (96 atoms): 82 s on 8 vCPUs (Intel Xeon).", "PBEsol relaxations and responses to fields and strains, for 1 phase, in our DFT code (96 atoms): 2,731 s on 16 vCPUs (Intel Xeon).", "the phases relaxed again in LDA, in our DFT code, with steps from PET-MAD (96 atoms): 57 s on 8 vCPUs (AMD EPYC).", "LDA relaxations and responses to fields and strains, for 1 phase, in our DFT code (96 atoms): 1,441 s on 16 vCPUs (AMD EPYC).", "HSE06 single points in our DFT code, with a search for lower electronic states (96 atoms): 12 s on one H100."]}